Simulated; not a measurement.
{"formula": "LaTaN3", "space_group": "P2_1/c", "property": "refractive index and optical absorption", "method": {"name": "r²SCAN by independent particles, moved to HSE06's gap, without excitons, local fields, phonons or spin–orbit coupling", "program": "dft", "known_error": "In our tests on 54 crystals with direct gaps over 1.2 eV, it missed the refractive index measured below the gap by 3% on average, while Abbe numbers were about a quarter too high, and absorption near the edge was often only half the measured."}, "notes": ["r²SCAN misplaces the f levels of La, so the transitions from or to them are unreliable.", "The onsets share the error of HSE06's gap. In our tests on 150 semiconductors to which it gave 1 to 4 eV, HSE06 missed the measured gap by 0.3 eV on average, and was up to about 1 eV too narrow in ionic ones.", "Coordinates of k are in the reciprocal axes of the conventional cell."], "caution": "Some of these results are doubtful; see the notes after them.", "values": {"refractive_index_at_long_wavelengths": 3.0, "electronic_permittivity": 8.99, "refractive_index_at_589_nm": 3.51, "refractive_index_at_589_nm_by_polarisation": {"along b": 3.26, "nearly perpendicular to the ab plane": 3.55, "at 6° from a": 3.73}, "birefringence_at_long_wavelengths": 0.19, "birefringence_at_589_nm": 0.47, "abbe_number": null, "onset_of_direct_absorption_at_1_per_μm_eV": 1.83, "onset_above_band_gap_eV": 0.39, "onset_of_direct_absorption_at_10_per_μm_eV": 2.39, "direct_absorption_at_589_nm_per_μm": 4.1, "efficiency_of_an_ideal_solar_cell_0.5_μm_thick_by_direct_absorption_percent": 20.0}, "structure": {"cell": {"a": 7.078, "b": 5.73, "c": 8.297, "beta": 125.66}, "sites": [["La", "4e", 0.2395, 0.2458, 0.1222], ["Ta", "4e", 0.2282, 0.7238, 0.3587], ["N", "4e", 0.0596, 0.0338, 0.2883], ["N", "4e", 0.27, 0.7384, 0.637], ["N", "4e", 0.4209, 0.1, 0.9617]], "relaxed_in": "r²SCAN", "starting_structure": "a calculated one from the Materials Project"}, "ground_state": {"method": "r²SCAN", "program": "dft", "energy_above_hull_meV_per_atom": 59, "magnetic_order": "none"}, "notes_on_the_results": {"notes": ["Every transition is moved up by 0.69 eV, which makes the least direct gap 1.54 eV, as in HSE06. The band gap in HSE06 is 1.43 eV, and without phonons nothing is absorbed between the two.", "The transition across r²SCAN's least direct gap, at the zone-boundary point k = (0.5, 0, 0), is forbidden or nearly so: its Kane energy 2|p|²/m is under 0.01 eV. The first transition at that point whose mean Kane energy is 1 eV or more lies 1.71 eV higher.", "Some polarisation reaches 1 per μm at 1.77 eV, and at 1.95 eV all of them do, a spread of 0.18 eV. The first polarisation lies nearly perpendicular to the bc plane and the last at 8° from c, 89° apart.", "Up to 9 eV, the mean ε₂, smoothed by 0.1 eV, has peaks of 9.9 at 5.2 eV and 7.4 at 7.6 eV.", "Light of 589 nm lies above the direct gap, so the index there is the real part of a complex one, which we haven't tested and which can change fast with the wavelength. The mean index rises by 0.0720 from 656 to 486 nm, for an Abbe number of 34.9, which doesn't count, since the crystal absorbs at or near those wavelengths.", "Sunlight (AM1.5G) offers 31.5 mA/cm² above the band gap of 1.43 eV, of which a film 500 nm thick on a mirror, with no reflection at its front, absorbs 19.3 by direct transitions. With only the radiative loss of a perfect absorber with that gap, a film's efficiency would be 20.0%.", "The remaining notes are on the crystal's structure and ground state.", "At its size, the gap in r²SCAN is typically 20 to 40% too narrow, by our tests, and can be under half the real one."]}, "run_times": {"this_property": ["HSE06 single point with band energies (20 atoms, 75 k-points, bands at 7 k-points): 60 s on 16 vCPUs (AMD EPYC).", "r²SCAN single point with independent-particle optics, 2 runs (20 atoms, 120 k-points): 32 s (1 k-point for the optics, 94 empty bands) and 14 min (128 empty bands, k·p interpolation between the k-points) on 4 vCPUs.", "Together these used 75 vCPU-minutes."]}}